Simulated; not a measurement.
{"formula": "Bi6HfO8(PO4)2", "space_group": "C2", "property": "large polarons", "method": {"name": "r²SCAN, by Fröhlich's model and Feynman's solution of it, from the band masses, the Born charges and the vibrations at Γ", "program": "dft", "known_error": "In our tests on six simple semiconductors and halides, the electrons' coupling lay within 20% of the value that follows from measurements in five (listed by Devreese, arXiv:cond-mat/0004497) and was half of it in CuCl (whose measured phonon we took from memory), and holes, edges of d or f bands and compounds of Pb, Bi or Po weren't tested."}, "notes": ["Spin–orbit coupling is left out. Where an edge is made of the levels of Bi or Hf, other than s levels, it can change that carrier's mass severalfold, and the other values change with the mass.", "Masses are in electron masses, at the polar phonons' energy from each band edge, and α is the Fröhlich coupling. The model leaves out short-range forces, which can trap a carrier whatever its α.", "Here k is in the reciprocal vectors of the cell that is given.", "The remaining notes are on the crystal's structure and ground state.", "With spin–orbit coupling a gap in r²SCAN is usually too narrow, so it needn't be nearer the real one than the gap without."], "caution": "Some of these results are doubtful; see the notes after them.", "values": {"electron_frohlich_coupling": 2.66, "electron_polaron_binding_meV": 129, "electron_polaron_mass_m_e": 1.0, "hole_frohlich_coupling": null, "hole_polaron_binding_meV": null, "hole_polaron_mass_m_e": null, "mean_longitudinal_polar_phonon_meV": 47}, "structure": {"cell": {"a": 15.581, "b": 5.458, "c": 11.429, "beta": 132.78}, "sites": [["Bi", "4c", 0.0089, 0, 0.3503], ["Bi", "4c", 0.1654, 0.4974, 0.6786], ["Bi", "4c", 0.1799, 0.5556, 0.0174], ["Hf", "2a", 0, 0.9827, 0], ["P", "4c", 0.1326, 0.4794, 0.2774], ["O", "2b", 0, 0.2493, 0.5], ["O", "2b", 0, 0.7638, 0.5], ["O", "4c", 0.0507, 0.6972, 0.166], ["O", "4c", 0.0683, 0.2427, 0.172], ["O", "4c", 0.1383, 0.4644, 0.4144], ["O", "4c", 0.1465, 0.7367, 0.8189], ["O", "4c", 0.1474, 0.2304, 0.8142], ["O", "4c", 0.1529, 0.9294, 0.058], ["O", "4c", 0.2486, 0.5017, 0.318]], "relaxed_in": "r²SCAN", "starting_structure": "a guess, made by putting other elements into another crystal's structure, and relaxing or resizing it with learned potentials"}, "ground_state": {"method": "r²SCAN", "program": "dft", "energy_above_hull_meV_per_atom": 0, "magnetic_order": "none"}, "notes_on_the_results": {"notes": ["ε∞ is 4.63 and ε₀ is 34.7, and 1/ε∞ − 1/ε₀, as a mean over directions, is 0.186. The longitudinal polar modes that screen most lie between 17 and 119 meV. One mean stands for them only roughly.", "Electrons, at Γ: the conductivity mass is 0.54, and α uses ⟨√m⟩² = 0.61. Summed over the polar modes, α is 2.66, and with a mean phonon of 47 meV the length √(ħ/2mω) is 11.6 Å. The polaron is bound by 129 meV, and its mass is 1.0. With the band's anisotropy, the coupling is taken to add to the polaron's mass as α = 3.06 would in a round band. By direction and band, the masses run from about 0.38 to 2.2 or more, so one mass stands for them only roughly.", "Holes, at Γ: the conductivity mass is 2.3, and α uses ⟨√m⟩² = 3.1. Summed over the polar modes, α is 6.10, and with a mean phonon of 46 meV the length √(ħ/2mω) is 5.1 Å. The polaron is bound by 316 meV, and its mass is 120. With the band's anisotropy, the coupling is taken to add to the polaron's mass as α = 8.64 would in a round band. By direction and band, the masses run from about 1.1 to 15 or more, so one mass stands for them only roughly. The polaron's binding and mass are unsure, since so strongly coupled a carrier may well trap itself and hop, which a large polaron's model doesn't describe. None of these numbers for the holes counts as a value, since in r²SCAN another valley at a point near k = (1, 0.39, −0.5), or a flat stretch of the band, lies within 0.05 eV of their edge, and the model leaves that out.", "The remaining notes are on the crystal's structure and ground state.", "Without spin–orbit coupling, a wide gap in r²SCAN of an oxide of Bi is typically within about 10% of the measured edge of absorption."]}, "run_times": {"this_property": ["r²SCAN DFPT Γ-point phonons, permittivity and Born charges with their ground state (25 atoms, 24 k-points, further k-points of its own for the field's response): 1.8 min on 16 vCPUs (AMD EPYC).", "r²SCAN DFPT Γ-point phonons with their ground state (25 atoms, 120 k-points): 4.3 min on 16 vCPUs (AMD EPYC).", "r²SCAN single point with band energies (25 atoms, 24 k-points, bands at 105 k-points): 49 s on 16 vCPUs (Intel Xeon).", "r²SCAN single point with band energies, 3 runs (25 atoms, 24 k-points): from 38 s (bands at 9 k-points) to 58 s (bands at 15 k-points) on 4 vCPUs (Intel Xeon), summing to 2.3 min.", "Together these used 2.0 vCPU-hours."]}}